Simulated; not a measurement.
{"formula": "Cu2O3", "space_group": "Fdd2", "property": "point defect", "of": {"defect": "interstitial Li"}, "method": {"name": "DD-RSH-CAM supercell at one k-point, with the atoms held where r²SCAN left them after a search in PBEsol, and corrected for its size", "program": "VASP 6.6.1, with our DFT code for the band gap and the permittivities, and pydefect 0.10.1 for the correction"}, "notes": ["Charges from +1 to −1 were calculated, in a supercell of 80 atoms whose images lie 9.6 Å apart. There, at one mean-value k-point, away from Γ, VASP relaxed eight defect structures with PBEsol, and then, with r²SCAN, the best at each charge that the defect held. A relaxation stops, often at its first step in the second functional, once it is predicted to gain under 4 meV more in the first or 8 meV in the second, and that gain is counted. One that runs out of steps may have up to 50 meV left. The size correction (after Kumagai and Oba) uses a static permittivity of 11.3 to 17.8 by axis, from our DFT code's perturbation theory with r²SCAN. That functional gives this crystal a direct gap of only 0.42 eV, so the permittivity is a rough one, from a coarse k-mesh that avoids the points of high symmetry.", "Only its likeliest places were calculated, so a lower one may have been missed."], "caution": "Some of these results are doubtful; see the notes after them.", "values": {"stable_charges": null, "transition_levels": null}, "structure": {"cell": {"a": 9.577, "b": 11.875, "c": 3.446}, "sites": [["Cu", "16b", 0.1165, 0.2031, 0], ["O", "8a", 0, 0, 0.0763], ["O", "16b", 0.018, 0.3318, 0.1223]], "relaxed_in": "r²SCAN", "starting_structure": "a calculated one from the Alexandria database"}, "ground_state": {"method": "r²SCAN", "program": "our DFT code", "energy_above_hull_meV_per_atom": 73, "magnetic_order": "none"}, "notes_on_the_results": {"notes": ["Those differ slightly, which adds to the error of any difference between the runs, and can by itself fail a check.", "VASP then ran DD-RSH-CAM on two of the defect's structures and on the perfect cell, with the atoms held. Those are the states that were stable in r²SCAN or might become so, and the hybrid hasn't tested any other charge. The valence-band top is the perfect cell's highest level, moved by r²SCAN's step from its k-point to the true top, and the gap of 1.9 eV is DD-RSH-CAM's by our DFT code. DD-RSH-CAM's share of exact exchange falls from 100% at short range to 7% at long range, which is the inverse of the crystal's electronic permittivity, and is half way between at 0.3 Å. In our tests DD-RSH-CAM gives Cu₂O its measured gap, but makes those of CuCl, CuBr and CuI 0.5 to 0.8 eV too wide.", "Its levels in DD-RSH-CAM aren't settled, since not every run finished soundly.", "Counting from the valence-band top, the study from r²SCAN's energies, in HSE06's gap of 1.5 eV, has (+1/0) not settled.", "These further numbers aren't settled. DD-RSH-CAM has only a state at a charge of +1, and so no level.", "The remaining notes are on the crystal's structure and ground state.", "In r²SCAN, a gap as narrow as this crystal's is often half the real one, or less."], "on_the_method": {"known_error": "This sort of defect wasn't checked systematically, but donors' levels deeper than 0.1 eV were 0.4 eV from measured ones on average, and anion vacancies' 0.2 eV."}}, "run_times": {"this_property": ["Our DFT code, r²SCAN DFPT permittivity and Born charges with their ground state (10 atoms, 384 k-points, further k-points of its own for the field's response): 31 s on 16 vCPUs (AMD EPYC).", "Our DFT code, RPA@r²SCAN dielectric matrix at one q-point with its ground state (10 atoms, 5 k-points, 880 empty bands, 150 eV screening cutoff): 17 s on 4 vCPUs (Intel Xeon).", "Our DFT code, DD-RSH-CAM single point (10 atoms, 192 k-points): 59 s on 16 vCPUs (Intel Xeon).", "Our DFT code, DD-RSH-CAM's screened stand-in single point with band energies (10 atoms, 192 k-points, bands at 3 k-points): 2.2 min on 16 vCPUs (Intel Xeon).", "Our DFT code, r²SCAN single point (10 atoms, 160 k-points): 12 s on 4 vCPUs (Intel Xeon).", "Our DFT code, HSE06 single point with band energies (10 atoms, 192 k-points, bands at 3 k-points): 3.2 min on 16 vCPUs (Intel Xeon).", "Our DFT code, r²SCAN single point with band energies (10 atoms, 192 k-points, bands at 4 k-points): 13 s on 4 vCPUs (Intel Xeon).", "Our DFT code, r²SCAN DFPT permittivity and Born charges with their ground state (10 atoms, 81 k-points): 12 min on 4 vCPUs (Intel Xeon).", "Our DFT code, r²SCAN DFPT Γ-point phonons with their ground state (10 atoms, 81 k-points): 15 min on 16 vCPUs (AMD EPYC).", "pydefect, finite-size charge corrections, 9 runs: 2 to 3 s each on 4 vCPUs, summing to 20 s.", "Its runs, timed or not, include those on the perfect crystal, and the semilocal search for the defect's structures."]}}